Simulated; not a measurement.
{"formula": "La2OSeF2", "space_group": "R-3m", "property": "point defect", "of": {"defect": "O on Se's site"}, "method": {"name": "r²SCAN supercell at one k-point, searched from several starting structures in PBEsol, corrected for its size, and set against HSE06's band edges", "program": "VASP 6.6.1, with our DFT code for the band edges and the permittivity, and pydefect 0.10.1 for the correction", "known_error": "This sort of defect wasn't checked systematically, but donors' levels deeper than 0.1 eV were 0.4 eV from measured ones on average, and anion vacancies' 0.6 eV; formation energies were 0.5 eV off for Schottky and Frenkel pairs, nearly all in halides, and a like calculation of neutral oxygen vacancies was 0.8 eV off."}, "notes": ["Charges from +2 to −2 were calculated, in a supercell of 84 atoms whose images lie 11.0 Å apart. There, at one mean-value k-point, away from Γ, VASP relaxed 16 defect structures with PBEsol, and then, with r²SCAN, the best at each charge that the defect held. A relaxation stops, often at its first step in the second functional, once it is predicted to gain under 4 meV more in the first or 8 meV in the second, and that gain is counted. One that runs out of steps may have up to 50 meV left. The size correction (after Kumagai and Oba) uses a static permittivity of 15.7 to 15.9 by axis.", "An electron that might trap itself beside it wasn't sought. Only the nearest neighbours are listed, so longer bonds may be left out.", "The remaining notes are on the crystal's structure and ground state.", "The gap in r²SCAN is typically 20 to 30% too narrow, by our tests."], "caution": "Some of these results are doubtful; see the notes after them.", "structure": {"cell": {"a": 4.154, "c": 44.643}, "sites": [["La", "6c", 0, 0, 0.1332], ["La", "6c", 0, 0, 0.2934], ["O", "6c", 0, 0, 0.1862], ["Se", "6c", 0, 0, 0.4207], ["F", "6c", 0, 0, 0.0358], ["F", "6c", 0, 0, 0.348]], "relaxed_in": "r²SCAN", "starting_structure": "a calculated one from the Open Quantum Materials Database"}, "values": {"stable_charges": null, "transition_levels": null, "formation_energy_with_fermi_level_at_valence_band_top_eV": null, "formation_energy_with_fermi_level_in_mid_gap_eV": null}, "ground_state": {"method": "r²SCAN", "program": "our DFT code", "energy_above_hull_meV_per_atom": 16, "magnetic_order": "none"}, "notes_on_the_results": {"notes": ["The band edges are HSE06's, by our DFT code, 3.8 eV apart. Aligned by the mean electrostatic potential, HSE06's valence-band top lies 0.31 eV below r²SCAN's, and its conduction-band bottom 0.37 eV above r²SCAN's, whose gap is 3.08 eV with the supercell's settings. Unless it is said below, a deep level stays put while those edges move, so its depth changes by that edge's shift.", "The defect's levels aren't settled, since at a charge of +2 a run didn't finish or didn't settle.", "The study goes on without counting those runs of the defect, so none of the numbers below is settled. That leaves no calculated state at a charge of +2, though one there may be stable. It may lie far lower, so any formation energy below may be far too high, and any charge beyond those that were calculated is a guess. As the Fermi level rises through the gap, the defect's charge goes from 0 to −1. (0/−1) lies 3.73 eV above the valence-band top and 0.03 eV below the conduction-band bottom.", "At a charge of 0, it has 3 La at 2.36 Å and 3 O at 2.94 Å, where Se had 6 La at 3.15 to 3.20 Å, 4 F at 3.24 to 3.32 Å and 3 O at 3.59 Å (of which 3 La are now 4.16 Å away and 4 F are now 3.89 to 4.33 Å away), and lies 1.2 Å off the site. At a charge of −1, with one unpaired electron and 71% of the atoms' spin on six La, it has 3 La at 2.46 to 2.51 Å and 4 F at 2.55 to 2.90 Å, where Se had 6 La at 3.15 to 3.20 Å, 4 F at 3.24 to 3.32 Å and 3 O at 3.59 Å (of which 3 La are now 3.80 to 3.91 Å away and 3 O are now 4.17 to 4.21 Å away), and lies 0.9 Å off the site.", "Formation energy, not settled: 1.54 eV with the Fermi level in mid-gap (1.54 eV at the valence-band top and 1.51 eV at the conduction-band bottom), under the conditions of growth that favour the defect most, with chemical potentials, counted from the elements at 0 K, of −2.82 eV for O and −0.46 eV for Se, in equilibrium with solid La₂SeF₄ (structure by analogy), solid La₂O₂Se from the Materials Project and solid LaOF from the Materials Project. Under the conditions that favour it least, it costs 0.14 eV more. These energies put the crystal 2 meV per atom above its competing phases of other formulas, which is within the functional's error, so it is taken as level with them, which narrows the chemical potentials' range or fixes them.", "At a charge of +2 at least one starting structure didn't settle, or rearranged the whole cell, and is left out. Much of the conduction-band bottom lies on La, whose 4f levels r²SCAN misplaces, so the defect's levels are less sure than usual. Not every starting structure settled in the search for a distortion that traps a hole at a charge of 0, so a lower state at a charge of +1 may have been missed. (0/−1) lies inside r²SCAN's own conduction band, and is in the gap only if it really stays put while that edge moves to HSE06's.", "The remaining notes are on the crystal's structure and ground state.", "The crystal lies 16 meV per atom above another structure of this formula, one from OQMD in space group P6_3/m."]}, "run_times": {"this_property": ["Our DFT code, r²SCAN single point (12 atoms, 49 k-points): 5 s on 4 vCPUs (AMD EPYC).", "Our DFT code, HSE06 single point with band energies (12 atoms, 25 k-points, bands at 3 k-points): 45 s on 16 vCPUs (AMD EPYC).", "Our DFT code, r²SCAN single point with band energies (12 atoms, 100 k-points, bands at 4 k-points): 11 s on 4 vCPUs (AMD EPYC).", "Our DFT code, r²SCAN DFPT Γ-point phonons, permittivity and Born charges with their ground state (12 atoms, 49 k-points, further k-points of its own for the field's response): 29 s on 16 vCPUs (AMD EPYC).", "pydefect, finite-size charge corrections, 17 runs: 2 to 5 s each on 4 vCPUs, summing to 41 s.", "Its runs, timed or not, include those on the perfect crystal, and any on an element, but not those behind its hull of competing phases."]}}